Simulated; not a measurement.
{"film": "amorphous In–Zn oxide (In:Zn = 1:5)", "defect": "an oxygen vacancy", "method": "Plane-wave PAW DFT in VASP 6.6.1, with the potentials In_d, Ga_d_GW, Zn, O and H, at 450 eV, in a periodic amorphous cell of about 72 metal atoms, made self-consistent at the one k-point (¼, ¼, ¼). Each run begins with a rough one in PBEsol, which in a charged cell gives a BRMIX warning, as it starts from neutral atoms. Every run is a single point at a structure that r²SCAN relaxed in our DFT code, in a cell that a learned potential had quenched. A defect's structure is a minimum from a search about one site. It needn't be the lowest there, nor its charge the stable one. The cell has one defect for about 100 O, and a uniform background cancels any charge. Its O are matched to the perfect film's by the least movement, which also names any vacant site, and a distance from the defect is from the nearest of that site and its H. r²SCAN and LAK are meta-GGAs, and HSE06 is a screened hybrid. A quadrupole coupling, as NMR sees it, is C_Q = eQV_zz/h, where V_zz is the largest principal value in size of the electric field gradient at the nucleus, with the atoms at rest and no spin. η is that tensor's asymmetry, from 0 to 1, and near 1 the sign of C_Q means little. Q is 2.85783 for ²H, −25.58 for ¹⁷O, 772 for ¹¹⁵In, 107 for ⁷¹Ga and 122 for ⁶⁷Zn, in mb (Pyykkö, Mol. Phys. 116, 1328, 2018), the last good to 8%. The cores are frozen, so their polarisation is left out. The atoms described are any H, any hydroxyl's O, the nearest metal to any H on metal and, where electrons are trapped, the nearby metal or pair of metals whose spheres gain most s electrons in r²SCAN. Beside an H, those must also match the metals that hold the electrons in our DFT code. If that leaves no O or no metal, the most changed one is added, which is that within 4 Å whose 1s level the defect moves most, up or down. In, Ga and Zn count as bonded to O within 2.65, 2.35 and 2.5 Å, and to H within 2.45, 2.2 and 2.25, and H to O within 1.3.", "film's_making": "The film is modelled by 6 cubic, periodic and stoichiometric cells of 150 atoms, with no surface and no hydrogen of their own. A learned potential cooled each from a melt, at 30 K/ps from 1,900 to 700 K, at no pressure. Most compositions were cooled more slowly, but those like this one then tend to crystallise. 2 more of this film's cells were dropped for beginning to crystallise. r²SCAN relaxed the cells to zero pressure, though a cube keeps a shear stress of about 1 GPa, and aged them: it put a vacancy (neutral, and +2) or a proton at each O, or a hydride beside each metal atom, relaxed, undid that and relaxed again, and kept any form that was over 0.04 eV lower with no O–O or metal–metal bond. A wider search can still find lower ones. A sputtered or ALD film isn't made so, and its structure may differ.", "known_errors": "Against PySCF's r²SCAN with all electrons in 11 small molecules, the gradients at In, Ga and Zn were on average 10 to 12% too small with the usual potentials, and 2 to 4% with semicore ones, which free the next s and p shells. With either they were about 4% too small at O, and 3% too large at H. In four cells of amorphous InGaZnO₄, semicore potentials raised In's by 10%, Ga's by 9% and Zn's by 4%. No value here is corrected for that. In five defects' cells with the usual potentials, a cutoff of 600 eV or four k-points moved an element's in r²SCAN by under 1% on average. No larger cell was tried, and no second code has repeated a film.", "lab_check": "Against seven measured couplings of Zn, Ga and O in crystalline oxides and hydroxides, r²SCAN's median miss was 20%, which misses our bar of 15%, LAK's 20% and HSE06's 18%. r²SCAN's were 20 to 26% too small at three Ga, 43% at the one Zn, and up to 17% too large at three O. With semicore potentials, which we tried afterwards, its median miss was 18%. We found none at In or H, or in a film.", "series": "Quadrupole couplings: oxygen vacancies in amorphous In–Zn oxide (In:Zn = 1:5)", "cell": {"name": "cell 5, site 81", "atoms_with_no_defect": "In12 Zn60 O78", "side_Å": 12.18, "film's_density_g/cm³": 5.92}, "charge": "+2", "metals_about_the_vacant_site_in_the_perfect_film": "Zn4", "atoms_within_4_Å_of_the_defect_or_described_below,_by_their_numbers_in_this_cell,_xyz_in_Å": "the vacant site: 0.00 0.00 0.00; Zn 63: -1.09 1.17 0.59; O 132: -1.59 -0.63 0.81; O 74: 0.78 1.30 1.82; Zn 53: -0.89 -2.21 -0.25; O 138: 0.47 -2.00 -1.54; O 117: -1.99 1.41 -1.20; Zn 45: 1.55 -0.52 2.18; Zn 26: -2.63 -0.58 -1.10; O 123: 2.71 0.60 -1.17; In 9: 2.43 -1.52 -1.05; O 75: 2.41 -1.82 1.09; Zn 18: -1.21 -1.71 2.49; Zn 30: 1.71 2.21 -1.72; Zn 16: -1.08 1.24 -2.87; O 102: -0.33 -3.10 1.37; O 115: -1.29 3.11 0.77; O 80: -1.68 -0.67 -2.95; Zn 59: 0.56 3.35 1.25; O 76: 0.16 -0.86 3.54; Zn 58: -0.25 1.09 3.54; Zn 19: -0.13 -1.77 -3.42; O 134: 0.63 1.94 -3.30; O 120: -2.81 -2.67 -0.69", "about_this_form": ["The film doesn't go back once this defect is undone, so its changes include a lasting rearrangement."], "nuclei": [{"nucleus": "¹⁷O of atom 74", "is": "the most changed O within 4 Å", "neighbours_(and_how_many_O_each_metal_has)": "Zn at 1.98 Å (4 O), Zn at 2.01 Å (4 O), Zn at 2.02 Å (4 O), Zn at 2.14 Å (4 O), Zn at 2.24 Å (4 O)", "from_the_defect_Å": 2.37, "in_the_perfect_film": "Zn at 1.90 Å (4 O), Zn at 1.93 Å (4 O), Zn at 1.95 Å (4 O), Zn at 1.97 Å (4 O)", "moved_from_there_Å": 0.43, "in_the_perfect_film_in_r²SCAN": {"C_Q_MHz": 1.54, "η": 0.54}, "C_Q_MHz": {"r²SCAN": 1.61, "LAK": 1.47, "HSE06": 1.71}, "η": {"r²SCAN": 0.74, "LAK": 0.8, "HSE06": 0.72}}, {"nucleus": "⁶⁷Zn of atom 45", "is": "the most changed metal within 4 Å", "neighbours": "O at 1.90, 1.97, 2.01 and 2.15 Å; nearest metal Zn at 2.70 Å", "from_the_defect_Å": 2.72, "in_the_perfect_film": "O at 1.95, 1.96, 1.99 and 2.07 Å; nearest metal Zn at 2.81 Å", "moved_from_there_Å": 0.74, "in_the_perfect_film_in_r²SCAN": {"C_Q_MHz": 25.6, "η": 0.53}, "C_Q_MHz": {"r²SCAN": -25.3, "LAK": -25.7, "HSE06": -26.5}, "η": {"r²SCAN": 0.7, "LAK": 0.71, "HSE06": 0.68}}], "other_atoms_within_4_Å": {"columns": "the atom (and its neighbours), its distance from the defect in Å, C_Q in MHz in the perfect film in r²SCAN, the same here in r²SCAN, LAK and HSE06, and η here in r²SCAN", "rows": ["Zn 63 (4 O) 1.70 15.2 41.8 42.6 42.5 0.75", "O 132 (Zn4) 1.89 -2.00 3.10 2.87 3.25 0.04", "Zn 53 (4 O) 2.39 -14.7 18.8 19.2 19.3 0.77", "O 138 (InZn3) 2.57 1.54 -2.03 -1.90 -2.16 0.96", "O 117 (Zn4) 2.72 3.42 -2.44 -2.29 -2.52 0.38", "Zn 26 (5 O, was 4 O) 2.91 34.0 14.3 14.7 14.4 0.50", "O 123 (InZn3) 3.01 1.85 -2.77 -2.52 -2.94 0.93", "In 9 (6 O) 3.05 189 119 117 124 0.71", "O 75 (InZn3) 3.21 2.24 2.54 2.41 2.66 0.67", "Zn 18 (4 O) 3.25 31.0 -16.1 -16.4 -16.8 0.86", "Zn 30 (4 O) 3.29 -7.6 20.4 21.0 20.9 0.35", "Zn 16 (4 O) 3.31 -15.5 -23.0 -23.3 -24.3 0.83", "O 102 (Zn4) 3.41 -2.57 2.86 2.72 2.96 0.35", "O 115 (Zn4) 3.45 1.17 1.67 1.66 1.76 0.47", "O 80 (InZn3) 3.46 1.96 -2.45 -2.32 -2.57 0.58", "Zn 59 (4 O) 3.62 -11.7 22.7 23.1 23.2 0.45", "O 76 (Zn4) 3.65 2.61 1.63 1.56 1.65 0.91", "Zn 58 (4 O) 3.71 -16.3 19.2 19.7 19.5 0.51", "Zn 19 (4 O) 3.85 25.5 29.8 30.4 30.1 0.18", "O 134 (Zn3, was Zn4) 3.88 5.09 3.47 3.28 3.60 0.86", "O 120 (Zn4) 3.94 -3.44 -3.70 -3.51 -3.85 0.65"]}, "run_times": ["r²SCAN ground state, with core levels and field gradients, in VASP, 2 runs (149 to 150 atoms): 380 to 428 s each on 16 vCPUs (AMD EPYC, Intel Xeon).", "LAK ground state, with core levels and field gradients, in VASP (149 atoms): 445 s on 16 vCPUs (Intel Xeon).", "HSE06 ground state, with core levels and field gradients, in VASP (149 atoms): 1,755 s on 16 vCPUs (AMD EPYC)."]}